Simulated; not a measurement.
{"formula": "BaFe4Sb12", "space_group": "Im-3", "property": "magnetic ground state among collinear orders", "method": {"name": "r²SCAN", "program": "dft", "known_error": "On metals of V to Ni other than oxides and halides in our tests, it told rightly whether a magnet has a net moment or is an antiferromagnet in 82 of 96, made strong magnets' net moments 14% too large on average, and gave moments to 13 of 22 that have no magnetic order. Its competing phases and elements may have used one too. Put on one zero, their energies agreed within 0.13 meV per atom in nine of ten, but about one magnetic run in fifty ended in another state."}, "notes": ["The moments are spins alone, and a site's is that within a sphere whose radius is about 0.4 of its atom's shortest bond.", "The values with spin–orbit coupling rest on a further run, with no atom moved and the spins started along c. All the others leave it out.", "r²SCAN puts the magnetic metals Cr, Fe and Co too low in energy beside many of their compounds, so one that has been made can seem unstable, most of all where that element is among its competing phases.", "r²SCAN can give a metal moments that are too large, or that the real one lacks, and can choose the wrong order."], "caution": "Some of these results are doubtful; see the notes after them.", "values": {"magnetic_order": "antiferromagnetic", "kind_of_order_is_decided_in_this_method": true, "net_moment_μB_per_formula_unit": 0.0, "site_moments_μB": {"Fe": [1.48, -1.48]}, "with_spin_orbit": {"sizes_of_spin_moments_μB": {"Fe": 1.49}}, "without_it_on_the_same_k_points": {"sizes_of_spin_moments_μB": {"Fe": 1.49}}, "list_of_orders": [{"order": "the ground state's order (spins opposed in all of the Fe–Fe pairs at 4.61 Å)", "energy_meV_per_magnetic_atom": -39}, {"order": "spins opposed in half of the Fe–Fe pairs at 4.61 Å (0.9 to 1.2 μB on Fe)", "energy_meV_per_magnetic_atom": -19.2}, {"order": "spins opposed in 2/3 of the Fe–Fe pairs at 4.61 Å", "energy_meV_per_magnetic_atom": -16.7}, {"order": "spins opposed in 1/3 of the Fe–Fe pairs at 4.61 Å (1.1 μB on Fe)", "energy_meV_per_magnetic_atom": -1.0}, {"order": "parallel spins (0.8 μB on Fe)", "energy_meV_per_magnetic_atom": 0}]}, "structure": {"cell": {"a": 9.254}, "sites": [["Ba", "2a", 0, 0, 0], ["Fe", "8c", 0.25, 0.25, 0.25], ["Sb", "24g", 0, 0.1615, 0.3399]], "relaxed_in": "r²SCAN", "starting_structure": "a calculated one from the Materials Project"}, "measured": ["Measurements find no magnetic order, down to 2 K, by magnetisation measurements, on a polycrystal (Leithe-Jasper et al., Physical Review Letters, 2003)."], "ground_state": {"method": "r²SCAN", "program": "dft", "energy_above_hull_meV_per_atom": 49}, "notes_on_the_results": {"notes": ["By their coarse meshes of k-points, the list's energies can be several meV off.", "Spins are opposed in all of the Fe–Fe pairs at 4.63 Å and in none at 6.54 Å. The spins form alternating (111) layers, 2.7 Å apart.", "This is the lowest state found from 11 collinear starts. The list's distances and energies, per Fe, are from rougher runs with fewer k-points, on the structure relaxed from parallel spins. With the two compared states relaxed and with the full k-points, this state lies 44 meV per Fe below parallel spins. The list leaves out the state without moments, which lies at +113."]}}